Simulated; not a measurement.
{"formula": "Ca3Mg9Pd2", "space_group": "Immm", "property": "plasma frequency and Fermi velocity", "method": {"name": "r²SCAN", "program": "The DFT code and BoltzTraP2 26.3.1", "known_error": "In our tests on 28 metals, its plasma frequencies missed the measured ones by 13% in the median and were mostly too high, most of all in the magnets Fe and FeSn, at 1.7 and 2.6 times the measured."}, "notes": ["BoltzTraP2 interpolated the bands from 5924 irreducible k-points. The sums over the Fermi surface are at 300 K, without spin–orbit coupling. The plasma frequency is Drude's, unscreened. All electrons are taken to have one mean free path λ, which isn't calculated. Correlations that make electrons heavier are left out."], "structure": {"cell": {"a": 4.908, "b": 11.147, "c": 12.377}, "sites": [["Ca", "2a", 0, 0, 0], ["Ca", "4i", 0, 0, 0.3052], ["Mg", "2d", 0.5, 0, 0.5], ["Mg", "8l", 0, 0.2822, 0.1258], ["Mg", "8l", 0, 0.3598, 0.3688], ["Pd", "4h", 0, 0.1624, 0.5]], "relaxed_in": "r²SCAN", "starting_structure": "a calculated one from the Alexandria database"}, "values": {"plasma_frequency_eV": 4.86, "rms_fermi_velocity_1e5_m_per_s": 6.4, "resistivity_times_mean_free_path_1e-16_ohm_m2": 14.3, "lowest_plasma_frequency_eV": 4.78, "highest_plasma_frequency_eV": 5.01, "resistivity_times_mean_free_path_along_best_axis_1e-16_ohm_m2": 13.3, "resistivity_times_mean_free_path_along_worst_axis_1e-16_ohm_m2": 15.4}, "ground_state": {"method": "r²SCAN", "program": "dft", "energy_above_hull_meV_per_atom": 107, "magnetic_order": "none"}, "notes_on_the_results": {"notes": ["The plasma frequency is 5.01 eV along a, 4.80 along b and 4.78 along c, with a root mean square of 4.86. On their own k-mesh, these sums have 0.53 states per eV and atom at the Fermi level.", "The resistivity times λ is 13.3 × 10⁻¹⁶ Ω m² along a, 14.4 along b and 15.4 along c, with a harmonic mean of 14.3."]}, "run_times": {"this_property": ["r²SCAN single point with band energies, 16 runs (14 atoms, 144 k-points): from 13 s (bands at 54 k-points) to 2.8 min (bands at 1,185 k-points) on 16 vCPUs (Intel Xeon), summing to 15 min.", "BoltzTraP2, band interpolation and Boltzmann transport, 5 runs (14 atoms): from 4 s (9 bands, 54 irreducible k-points) to 27 s (10 bands, 2,106 irreducible k-points) on 4 vCPUs (Intel Xeon), summing to 52 s.", "BoltzTraP2, band interpolation and Boltzmann transport (14 atoms, 10 bands, 5,924 irreducible k-points): 1.7 min on 32 vCPUs (AMD EPYC).", "Together these used 5.1 vCPU-hours."]}}